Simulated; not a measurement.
{"formula": "ZrAgAu6", "space_group": "C2/m", "property": "plasma frequency and Fermi velocity", "method": {"name": "r²SCAN", "program": "The DFT code and BoltzTraP2 26.3.1", "known_error": "In our tests on 28 metals, its plasma frequencies missed the measured ones by 13% in the median and were mostly too high, most of all in the magnets Fe and FeSn, at 1.7 and 2.6 times the measured."}, "notes": ["BoltzTraP2 interpolated the bands from 1130 irreducible k-points. The sums over the Fermi surface are at 300 K, without spin–orbit coupling. The plasma frequency is Drude's, unscreened. All electrons are taken to have one mean free path λ, which isn't calculated. Correlations that make electrons heavier are left out."], "structure": {"cell": {"a": 9.182, "b": 4.178, "c": 8.432, "beta": 117.75}, "sites": [["Zr", "2a", 0, 0, 0], ["Ag", "2c", 0, 0, 0.5], ["Au", "4i", 0.2481, 0, 0.3747], ["Au", "4i", 0.2498, 0, 0.8753], ["Au", "4i", 0.4977, 0, 0.751]], "relaxed_in": "r²SCAN", "starting_structure": "a calculated one from the Alexandria database"}, "values": {"plasma_frequency_eV": 4.48, "rms_fermi_velocity_1e5_m_per_s": 5.94, "resistivity_times_mean_free_path_1e-16_ohm_m2": 15.8, "lowest_plasma_frequency_eV": 4.14, "highest_plasma_frequency_eV": 4.77, "resistivity_times_mean_free_path_along_best_axis_1e-16_ohm_m2": 14.5, "resistivity_times_mean_free_path_along_worst_axis_1e-16_ohm_m2": 18.8}, "ground_state": {"method": "r²SCAN", "program": "dft", "energy_above_hull_meV_per_atom": 30, "magnetic_order": "none"}, "notes_on_the_results": {"notes": ["The plasma frequency is 4.77 eV at 3° from a, 4.52 along b and 4.14 at 3° from the normal to the ab plane, with a root mean square of 4.48. On their own k-mesh, these sums have 0.39 states per eV and atom at the Fermi level.", "The resistivity times λ is 14.5 × 10⁻¹⁶ Ω m² along b, 14.7 at 4° from a and 18.8 at 4° from the normal to the ab plane, with a harmonic mean of 15.8."]}, "run_times": {"this_property": ["r²SCAN single point with band energies, 6 runs (8 atoms, 375 k-points): from 11 s (bands at 148 k-points) to 18 s (bands at 565 k-points) on 16 vCPUs (AMD EPYC), summing to 89 s.", "BoltzTraP2, band interpolation and Boltzmann transport, 3 runs (8 atoms): from 6 s (4 bands, 148 irreducible k-points) to 11 s (5 bands, 1,130 irreducible k-points) on 4 vCPUs (AMD EPYC), summing to 25 s.", "Together these used 25 vCPU-minutes."]}}